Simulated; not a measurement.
{"property": "capture of carriers at a defect's level", "host": "Hf₀.₅Zr₀.₅O₂ in hafnia's polar orthorhombic form, with Hf and Zr in alternate (001) planes", "formula": "HfZrO4", "space_group": "Pc", "defect": "Ga on a site of Hf next to Si on a site of Hf", "symbol": "Ga_Hf–Si_Hf", "level": "(0/-1)", "method": "Every value is calculated by DFT, and not measured, in our plane-wave PAW DFT code. Each is under its method's name: the screened hybrid HSE06; DD-r²SCAN, which is r²SCAN with a share of 1/ε∞ = 0.205 of unscreened exact exchange; the middle-range hybrid HISS; or plain r²SCAN, whose gap is too narrow. The cell has 144 sites, on r²SCAN's lattice, with one mean-value k-point and smooth cutoffs centred on 510 eV (HSE06 and HISS) and 540 eV (DD-r²SCAN and r²SCAN). Each charge's start came from a search of many sites, shapes and spins in r²SCAN and HSE06, on an earlier build. HSE06 relaxed those starts. To find two states that a downhill path joins, one charge's structure is then given the other charge and relaxed. Each method relaxed both states at those spins, and followed each along the line through the minima, with closed shells kept unpolarised. Lower electronic states were searched for at both minima's structures, and not at the other points. The points take a looser SCF tolerance than the default, which moved a test's energy by under 0.2 meV. Where the carrier leaves its orbital on the defect, the difference of the two curves is extended as a straight line. Levels have Kumagai and Oba's correction (Phys. Rev. B 89, 195205), and count from that method's own band edges. The ions beyond the cell are added, as a second vibration that a point charge displaces, to the relaxation energies, Huang–Rhys factors, light, barriers and cross-sections. Cross-sections follow Alkauskas, Yan and Van de Walle (Phys. Rev. B 90, 075202), on each method's anharmonic curves. All take HSE06's electron–phonon coupling with the bands within 26 meV of the edge, uncorrected for the cell's charge, and a point charge's Sommerfeld factor at HSE06's harmonic mean mass. That analysis is by our own code. There is no spin–orbit coupling, dispersion term, vibrational entropy or narrowing of the gap by vibrations.", "lab_check": {"result": "This kind missed most of the marks that were set before it was compared with measurements. Only its levels passed. The figures are HSE06's, mostly for Si, Ge and GaN, and no gate oxide or silicon nitride was checked.", "levels": "Passed in HSE06 and DD-r²SCAN, and missed in the other two. 55 of 57 were found, and missed by 0.13 eV on average (10% of the gap), and by up to 0.67. DD-r²SCAN's missed by 0.13, HISS's by 0.18 and r²SCAN's by 0.28. Differences within a host missed by 0.14 eV, which is 90% of their mean size, though those over 0.2 eV had the right sign in 93% of pairs. The only three in oxides (Ga₂O₃ and ZnO) were all about 0.4 eV too shallow (34 to 71% of their depth). HSE06's gaps of GaN and AlN are 8% too narrow, and the other hybrids' 5 to 16% too wide. Oxides' gaps may be further off.", "relaxation_energies": "Missed. 20 were too large by 0.17 eV on average (53% of the measured mean), as an offset and not a factor, and the other hybrids' were larger still. In GaN about 0.07 eV of that comes from how the measured ones are defined. Changes within a host were good to 28%, and those over 0.1 eV had the right sign in 96% of pairs. Ten phonon energies were 37% too low, largely as they leave out the ions beyond the cell.", "light": "Missed. All 16 energies were too low, by 0.45 eV on average (17%; DD-r²SCAN's missed by 12% and HISS's by 11%) and by up to 1.3 in ZnO, though changes over 0.2 eV within a host all had the right sign. Ten widths in GaN were within 11% on average, but their order was unreliable.", "cross_sections": "Missed badly. 30 of 44 got a value. The 16 that release under three times their relaxation energy were off by a median factor of 10, and by up to 10⁵. The other 14 were off by a median factor of about 6,000, and by up to 10¹⁰ or more, nearly all too low, as were all 7 at attractive centres.", "barriers": "Missed. The cross-sections' own had a value for only 11, which missed by 0.02 eV on average, or as much as their size. Of the 16 classical barriers on the curves, 8 were under 0.1 eV, and the rest were 0.12 to 2.3 eV. So a high barrier or a small cross-section here doesn't show that the real capture is slow."}, "known_error": "A random sample, of 69 levels of 25 defects, was repeated in HSE06 in a cell about twice as large, at one k-point. In gaps over 2 eV the levels moved by 0.3% of the gap on average, the relaxation energies by 1.5% of their mean and the barriers by 5% of theirs. In narrower gaps those were 1.3%, 7% and 27%, the last mostly in a few cases. Cross-sections typically moved under twofold, but at worst by over 10⁵ (in Ge). By the later, fuller set of those repeats, about one in nine distances between the minima, and one in seven Huang–Rhys factors, moved by 10% or more. Searching 26 crossings in all coordinates changed their barriers by about 20% of their mean, and lowered 5 by over 0.1 eV. In a small cell, VASP's HSE06 repeated 172 sums of the two relaxation energies to 0.3% of their mean in the wider gaps, and to 0.5% in the narrower. In one more it ended in another electronic state, and was 55% higher. A barrier that rests on an extended curve is rough. Searching 61 defects again, with three times the random moves, found a lower state at 7 of their 183 stable charges (4%).", "definitions": "Q is the mass-weighted distance along the straight line from the higher charge's minimum (x = 0) to the lower's (x = 1). A charge's relaxation energy is its energy at the other's structure above its own minimum. Its phonon energy is from the cell's curvature along Q about that minimum, and its Huang–Rhys factor counts the phonons in its relaxation. A barrier on the curves is the least classical energy at which the two states meet, with the carrier at its band's edge. Tunnelling or a crossing off the line can make a real activation energy far lower, and a repulsive centre's field adds to it. Marcus's is (released − λ)²/4λ, for the mean relaxation energy λ, where the two are within twofold. A capture is inverted if it releases more than the final charge's relaxation energy. Light's energies are vertical ones, between the level and that band's edge. They're given where they lie in the gap and both charges keep the carrier on the defect, and don't show that it glows. A width is at half height, for a Gaussian. It takes one vibration along the line for all those in the cell, and so is narrower than they would give wherever soft and stiff ones both take part. A cross-section is for direct capture by many phonons alone, into one final structure, and is the coefficient over √(3kT/m), with the density-of-states mass. It leaves out capture through excited or hydrogen-like states, other vibrations, Auger capture and light, so a real one can be far larger. The carrier is taken to be in its band, though many oxides trap holes by themselves. A host's atom between the sites, with an empty site beside it, has sometimes just swung aside by about 1 Å, with its bonds whole. A small v is a vacancy.", "notes_with_values_in_HSE06_unless_they_name_another_method": ["In this host HSE06 traps a hole with no defect, about 0.35 eV from its band's edge. So a defect binds one only by as much as its level is deeper than that.", "Some of these results are doubtful; see the notes after them."], "band_gap_eV": {"HSE06": 5.62, "DD-r²SCAN": 6.33, "HISS": 6.49, "r²SCAN": 4.47}, "level_above_valence_band_eV": {"HSE06": 1.49, "DD-r²SCAN": 1.89, "HISS": 2.02, "r²SCAN": 0.79}, "distance_between_the_minima_u½Å": {"HSE06": 3.67, "DD-r²SCAN": 3.7, "HISS": 3.82, "r²SCAN": 3.26}, "longest_move_of_an_atom_Å": {"HSE06": 0.25, "DD-r²SCAN": 0.26, "HISS": 0.27, "r²SCAN": 0.26}, "part_of_each_relaxation_energy_from_ions_beyond_the_cell_eV": 0.29, "states": [{"charge": 0, "net_spin_μB": 1, "structure_in_HSE06": "One Si lies 0.44 Å from a 7-fold site of Hf, with 6 O at 1.74 to 1.90 Å. One Ga lies on a 7-fold site of Hf, with 5 O at 1.89 to 2.41 Å. Those two atoms are 4.14 Å apart.", "relaxation_is_a_rough_one_from_an_extended_curve_in": "r²SCAN", "relaxation_energy_eV": {"HSE06": 1.49, "DD-r²SCAN": 1.61, "HISS": 1.79, "r²SCAN": 1.35}, "phonon_energy_meV": {"HSE06": 30, "DD-r²SCAN": 32, "HISS": 32, "r²SCAN": 31}, "Huang_Rhys_factor": {"HSE06": 43.0, "DD-r²SCAN": 45.0, "HISS": 51.0, "r²SCAN": 37.0}}, {"charge": -1, "net_spin_μB": 0, "structure_in_HSE06": "One Si lies on a 7-fold site of Hf, with 6 O at 1.71 to 2.01 Å. One Ga lies on a 7-fold site of Hf, with 5 O at 1.89 to 2.45 Å. Those two atoms are 3.90 Å apart.", "relaxation_energy_eV": {"HSE06": 1.79, "DD-r²SCAN": 1.81, "HISS": 1.89, "r²SCAN": 1.59}, "phonon_energy_meV": {"HSE06": 32, "DD-r²SCAN": 32, "HISS": 32, "r²SCAN": 32}, "Huang_Rhys_factor": {"HSE06": 50.0, "DD-r²SCAN": 51.0, "HISS": 53.0, "r²SCAN": 44.0}}], "electron_capture": {"reaction": "Ga_Hf–Si_Hf(0) + e⁻ → Ga_Hf–Si_Hf(-1)", "centre": "neutral", "energy_released_eV": {"HSE06": 4.13, "DD-r²SCAN": 4.44, "HISS": 4.48, "r²SCAN": 3.67}, "Marcus's_barrier_eV": {"HSE06": 0.95, "DD-r²SCAN": 1.08, "HISS": 0.94, "r²SCAN": 0.83}, "emitted_light_eV": {"HSE06": 2.34, "DD-r²SCAN": 2.62, "HISS": 2.58, "r²SCAN": 2.09}, "its_width_at_0_K_eV": {"HSE06": 0.62, "DD-r²SCAN": 0.61, "HISS": 0.62, "r²SCAN": 0.61}, "absorbed_light_that_frees_the_carrier_eV": {"DD-r²SCAN": 6.05, "HISS": 6.27}, "direct_multiphonon_cross_section_at_300_K_cm²": {"HSE06": 1.3e-24, "DD-r²SCAN": "under 1e-24", "HISS": "under 1e-24", "r²SCAN": 3.4e-23}, "in_HSE06": {"coupling_eV_per_u½Å": 0.0062, "coupling_taken_at": "Ga_Hf–Si_Hf(-1)", "Sommerfeld_factor_at_300_K": 1.0, "coefficient_at_300_K_cm³_per_s": 1.1e-17, "cross_section_cm²": {"150 K": "under 1e-24", "450 K": 5.2e-23}}}, "hole_capture": {"reaction": "Ga_Hf–Si_Hf(-1) + h⁺ → Ga_Hf–Si_Hf(0)", "centre": "attractive", "energy_released_eV": {"HSE06": 1.49, "DD-r²SCAN": 1.89, "HISS": 2.02, "r²SCAN": 0.79}, "barrier_rests_on_an_extended_curve_in": "DD-r²SCAN, HISS and r²SCAN", "barrier_on_the_curves_eV": {"HSE06": 0.0, "DD-r²SCAN": 0.02, "HISS": 0.01, "r²SCAN": 0.06}, "Marcus's_barrier_eV": {"HSE06": 0.0, "DD-r²SCAN": 0.0, "HISS": 0.0, "r²SCAN": 0.08}, "emitted_light_eV": {"DD-r²SCAN": 0.28, "HISS": 0.23}, "absorbed_light_that_frees_the_carrier_eV": {"HSE06": 3.28, "DD-r²SCAN": 3.71, "HISS": 3.91, "r²SCAN": 2.38}, "doubts_on_the_cross_section": "A value over 1.7e-14 cm² passes what s-wave scattering allows at 300 K, so it only shows that the capture is very fast.", "direct_multiphonon_cross_section_at_300_K_cm²": {"HSE06": 2.4e-13, "DD-r²SCAN": 1.4e-13, "HISS": 1.7e-13, "r²SCAN": 1.6e-14}, "its_range_among_the_hybrids_in_decades": 0.2, "in_HSE06": {"coupling_eV_per_u½Å": 0.024, "coupling_taken_at": "Ga_Hf–Si_Hf(0)", "Sommerfeld_factor_at_300_K": 9.0, "coefficient_at_300_K_cm³_per_s": 1.8e-06, "cross_section_cm²": {"150 K": 5.4e-13, "450 K": 1.4e-13}, "its_activation_energy_near_300_K_eV": -0.03}}, "agreement_between_methods": {"the_level_lies": {"in the gap's lower half": "HSE06, DD-r²SCAN, HISS and r²SCAN"}, "the_lower_barrier_on_the_curves_is": {"the hole's": "HSE06, DD-r²SCAN, HISS and r²SCAN"}, "the_electron's_capture_is": {"inverted": "HSE06, DD-r²SCAN, HISS and r²SCAN"}, "the_hole's_capture_is": {"not inverted": "HSE06 and r²SCAN", "inverted": "DD-r²SCAN and HISS"}, "range_of_λ_among_the_hybrids_as_percent_of_its_mean": 12}, "atoms_in_HSE06": {"orbital_that_takes_the_carrier": "By Löwdin's projections at x = 0.5 and one k-point, which can make like atoms differ, it has 59% on O1 (mostly p) and 24% on O7 (mostly p), and 1% on the half of the atoms that is furthest from the defect.", "bonds_and_near_distances_that_change_most_Å_from_0_to_-1": ["Zr1–O1 2.395 → 2.076", "O1–O7 2.17 → 2.49", "Zr1–O15 2.286 → 2.602", "O4–Si1 1.810 → 2.009", "Zr1–O13 2.105 → 2.240", "Hf1–O5 2.409 → 2.526", "O2–Si1 1.791 → 1.867"], "columns": "atom | place at x = 0, in Å from the defect's middle | move to x = 1, in Å | moments at x = 0 and 1, in μB | Bader charges likewise", "nearest_atoms": ["Si1 | 1.55 1.37 0.07 | -0.09 -0.16 -0.14 | 0.01 0.00 | 3.29 3.27", "Ga1 | -1.55 -1.37 -0.07 | 0.04 0.06 0.02 | 0.00 0.00 | 2.02 2.02", "O1 | 0.73 0.19 -0.92 | -0.23 -0.07 -0.07 | 0.67 0.00 | -1.04 -1.50", "O2 | 0.17 2.26 0.78 | -0.04 -0.04 -0.03 | 0.00 0.00 | -1.49 -1.48", "O3 | 1.75 0.33 1.51 | -0.02 -0.06 -0.10 | 0.00 0.00 | -1.49 -1.50", "O4 | 2.58 2.50 1.03 | -0.04 0.01 -0.02 | 0.00 0.00 | -1.48 -1.43", "O5 | 2.08 2.51 -1.31 | -0.08 -0.09 -0.05 | 0.00 0.00 | -1.48 -1.49", "O6 | -2.25 0.15 -0.93 | -0.08 0.00 0.01 | 0.02 0.00 | -1.36 -1.36", "O7 | 2.90 0.32 -0.78 | 0.08 0.00 -0.03 | 0.25 0.00 | -1.31 -1.45", "O8 | -2.76 -2.40 0.99 | 0.02 0.01 -0.01 | 0.00 0.00 | -1.37 -1.37", "O9 | -0.86 -0.45 1.50 | -0.02 -0.01 0.06 | 0.00 0.00 | -1.34 -1.34", "O10 | -0.48 -2.41 -1.33 | -0.05 -0.03 0.04 | 0.00 0.00 | -1.38 -1.38", "O11 | -0.10 -2.85 1.17 | 0.03 0.00 0.02 | 0.00 0.00 | -1.36 -1.35", "O12 | -3.16 -2.57 -1.54 | -0.03 -0.02 -0.03 | 0.00 0.00 | -1.35 -1.34", "Hf1 | 3.87 3.67 -0.19 | -0.01 -0.02 0.01 | 0.00 0.00 | 2.77 2.76", "Zr1 | 0.89 -1.37 -2.73 | -0.07 0.16 0.19 | 0.00 0.00 | 2.75 2.75", "O13 | -0.12 -2.77 -3.93 | 0.01 0.03 0.04 | 0.00 0.00 | -1.38 -1.40", "O14 | 5.53 -0.36 -0.97 | 0.04 -0.01 -0.01 | 0.01 0.00 | -1.38 -1.39", "O15 | 2.48 -2.41 -4.00 | 0.07 -0.05 -0.03 | 0.00 0.00 | -1.38 -1.37"]}, "curves_in_HSE06": {"columns": "x | Q in u½Å | the cell's energy in eV above its own minimum, of Ga_Hf–Si_Hf(0) | of Ga_Hf–Si_Hf(-1). Brackets mark a point that the curve leaves out, as one charge's electrons are changing their state there or before it, and a dash one that wasn't obtained.", "points": ["-1.17 | -4.28 | 2.635 | (7.299)", "-0.89 | -3.27 | 1.428 | 5.492", "-0.61 | -2.23 | 0.624 | 3.915", "-0.32 | -1.16 | 0.159 | 2.599", "0.00 | 0.00 | 0.000 | 1.501", "0.25 | 0.92 | 0.089 | 0.853", "0.50 | 1.84 | 0.340 | 0.386", "0.75 | 2.75 | 0.729 | 0.099", "1.00 | 3.67 | 1.204 | 0.000", "1.30 | 4.77 | (1.589) | 0.155", "1.58 | 5.81 | – | 0.623", "1.85 | 6.81 | – | 1.427", "2.12 | 7.79 | – | 2.630"]}, "host_crystal": {"primitive_cell_Å": ["0.0000 5.0511 0.0000", "-0.0077 0.0000 5.0781", "5.2654 0.0000 -0.0080"], "supercell_matrix": [[-2, 1, -1], [1, -2, -1], [-1, -2, 1]], "nearest_image_Å": 12.5, "means_over_directions_in_r²SCAN": {"optical_permittivity": 4.88, "static_permittivity": 23.6, "mean_longitudinal_optical_phonon_meV": 83}, "masses_of_one_band_and_valley_in_HSE06": {"electron": {"density_of_states": 1.8, "harmonic_mean": 1.8}, "hole": {"density_of_states": 2.5, "harmonic_mean": 1.7}}}, "notes_on_the_results": {"notes_with_values_in_HSE06_unless_they_name_another_method": ["The search for starts, in HSE06 or r²SCAN, met a state well under its own lowest Ga_Hf–Si_Hf(0), at this charge or another, in which the host had rearranged further or another defect had formed. That state wasn't taken as a start.", "This Ga_Hf–Si_Hf(-1) lies 0.34 eV above the lowest that was found at that charge, and so is metastable."]}, "run_times": ["HSE06 relaxation and search for lower electronic states in our DFT code, 4 runs (144 atoms): 30 to 56 s each on one H100.", "HSE06 in our DFT code: both charges' relaxations, the points of both curves, and the searches for lower electronic states (144 atoms): 250 s on one H100.", "HSE06 relaxation of the perfect supercell, and band edges in the primitive cell, in our DFT code (144 atoms): 24 s on one H200.", "HSE06 electron–phonon couplings with the band edges in our DFT code (144 atoms): 153 s on one H100.", "DD-r²SCAN in our DFT code: both charges' relaxations, the points of both curves, and the searches for lower electronic states (144 atoms): 252 s on one H100.", "DD-r²SCAN relaxation of the perfect supercell, and band edges in the primitive cell, in our DFT code (144 atoms): 24 s on one H200.", "HISS in our DFT code: both charges' relaxations, the points of both curves, and the searches for lower electronic states (144 atoms): 320 s on one H100.", "HISS relaxation of the perfect supercell, and band edges in the primitive cell, in our DFT code (144 atoms): 34 s on one H200.", "r²SCAN in our DFT code: both charges' relaxations, the points of both curves, and the searches for lower electronic states (144 atoms): 925 s on 32 vCPUs (Intel Xeon 6975P-C).", "r²SCAN relaxation of the perfect supercell, and band edges in the primitive cell, in our DFT code (144 atoms): 17 s on 32 vCPUs (AMD EPYC)."]}